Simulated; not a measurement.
{"formula": "Pd9SnBi2", "space_group": "P4/mmm", "property": "electric field gradients and quadrupole couplings", "method": {"name": "r²SCAN", "program": "our DFT code", "known_error": "In our tests on 74 crystals, 83 quadrupole couplings of various elements lay typically 10% from the measured ones, and within 25% four times in five, though small ones can be far off."}, "notes": ["The gradients are for atoms at rest. Vzz is the tensor's principal value of largest size. A coupling is the size of eQVzz/h, for the isotope's tabulated quadrupole moment Q (Stone, IAEA, INDC(NDS)-0833, 2021, and for Bi arXiv:2503.19488). A site's number counts its element's sites in the structure's order. The gradients are calculated with harder PAW data than usual, which can change the gradients at elements other than Bi by about a tenth.", "Spin–orbit coupling is left out, which can move the gradients at and beside Sn and Bi. In our tests it moved some heavy elements' by next to nothing, and Bi's in Bi₂Se₃ by over half."], "caution": "Some of these results are doubtful; see the notes after them.", "structure": {"cell": {"a": 4.074, "c": 12.178}, "sites": [["Pd", "1a", 0, 0, 0], ["Pd", "2e", 0, 0.5, 0.5], ["Pd", "2g", 0, 0, 0.331], ["Pd", "4i", 0, 0.5, 0.1591], ["Sn", "1c", 0.5, 0.5, 0], ["Bi", "2h", 0.5, 0.5, 0.3297]], "relaxed_in": "r²SCAN", "starting_structure": "a calculated one from the Alexandria database"}, "values": {"sites": {"Pd1": {"Vzz_1e21_V_per_m2": -6.73, "asymmetry": 0.0, "isotope": "105Pd", "quadrupole_coupling_size_MHz": 107, "highest_NQR_line_MHz": 32.2}, "Pd2": {"Vzz_1e21_V_per_m2": -7.93, "asymmetry": 0.06, "isotope": "105Pd", "quadrupole_coupling_size_MHz": 127, "highest_NQR_line_MHz": 37.9}, "Pd3": {"Vzz_1e21_V_per_m2": -8.1, "asymmetry": 0.0, "isotope": "105Pd", "quadrupole_coupling_size_MHz": 129, "highest_NQR_line_MHz": 38.8}, "Pd4": {"Vzz_1e21_V_per_m2": -7.95, "asymmetry": 0.01, "isotope": "105Pd", "quadrupole_coupling_size_MHz": 127, "highest_NQR_line_MHz": 38.1}, "Sn": {"Vzz_1e21_V_per_m2": -2.11, "asymmetry": 0.0}, "Bi": {"Vzz_1e21_V_per_m2": 4.72, "asymmetry": 0.0, "Vzz_axis": "along c", "isotope": "209Bi", "quadrupole_coupling_size_MHz": 48.2, "highest_NQR_line_MHz": 8.03}}}, "ground_state": {"method": "r²SCAN", "program": "our DFT code", "energy_above_hull_meV_per_atom": 17, "magnetic_order": "none"}, "notes_on_the_results": {"notes": ["At Bi, a coarser mesh of k-points changes the gradient by 5%.", "By Löwdin's projections, Bi's p orbital along the axis of Vzz holds 1.00 electrons, and the two across it 1.02 each on average. These counts move charge from anions to cations, so they compare only between sites with like neighbours, and to about 0.03 electron. In our tests an imbalance of under 0.2 electron followed the gradient poorly.", "The gradient at Pd1, Pd2, Pd3 and Pd4 is what is left of large parts that cancel. In our repeats of gradients over 0.3 × 10²¹ V/m² that passed our other checks, our DFT code's and VASP's sizes differed by over a quarter at 3 of 36 sites of Pd and 12 of 55 of Pt.", "At Pd1, Pd2, Pd3, Pd4 and Sn, a coarser mesh of k-points may change the gradient by up to a quarter, or by 0.04 × 10²¹ V/m² where it is small."]}, "run_times": {"this_property": ["Our DFT code, r²SCAN single point with electric field gradients (12 atoms, 968 k-points, 800 eV cutoff): 23 s on 16 vCPUs (AMD EPYC).", "Our DFT code, r²SCAN single point with electric field gradients (12 atoms, 432 k-points, 800 eV cutoff): 59 s on 4 vCPUs (AMD EPYC).", "Our DFT code, r²SCAN single point (12 atoms, 432 k-points): 32 s on 4 vCPUs (AMD EPYC).", "Together these used 12 vCPU-minutes."]}}